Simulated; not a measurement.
{"material": "amorphous Al₀.₆Ca₀.₄O₁.₃ on Ge", "family": "amorphous insulators on silicon, germanium and other cubic channels", "design": {"channel": "Ge", "host": "Al", "guest": "Ca", "share": 0.4, "nitrogen": 0}, "what": "one periodic stack of amorphous Al₀.₆Ca₀.₄O₁.₃ and Ge(001), with two interfaces", "formula": "Al38Ca25Ge88O98", "method": "A stack is periodic, with two abrupt interfaces on Ge(001), and has no native oxide, interlayer, hydrogen or fixed charge. The insulator has just enough extra anions to take the electrons of the faces' cut bonds. The insulator was melted and quenched between the faces by the learned potential PET-MAD, with every mass set to 25 u, under restraints that keep the channel whole, its back bonds free of anions, the anions apart and the film unpolarised. Then r²SCAN relaxed it for up to about eight steps at one k-point, with the channel's inner planes held, and lined up the two sides by the potentials at their atoms. The insulator's edges are medians over 6 cells of the glass alone, which PET-MAD quenched and r²SCAN relaxed. They are from PBE0 with 1/ε∞ of exact exchange, in one snapshot of PET-MAD's zero-point and 300 K vibrations. The channel's edges are HSE06's at r²SCAN's lattice, with the valence edge raised as spin–orbit coupling raises r²SCAN's. The code is our DFT code, but for the channel's lattice and spin–orbit shift and the glass's ε∞, which are VASP's.", "check_against_measurements": {"summary": "This method failed its check, against internal photoemission from one group on 12 channels and photoemission from seven groups on silicon. Between channels, a change in the insulator's conduction edge over the channel's valence edge was 0.68 eV off (root mean square), where 0.5 was allowed and predicting no change gives 0.70. A change of insulator was 0.69 eV off for electrons, against 0.64, and 0.87 for holes, against 0.92. Without silica, both were about twice as far off as predicting no change. Against internal photoemission, the conduction edges of insulators other than silica lay 0.5 eV too low on silicon, on average, and 0.5 eV too high on germanium. Barriers for holes were 0.7 eV too high on average, and Al₂O₃'s and HfO₂'s on silicon 0.9 to 2.3 eV too high. Nine of the alloy channels weren't compared, SiGe among them. The channel's gap, which the barrier for electrons subtracts, is unchecked, as are the density, the permittivity and the bonds.", "properties": {}}, "caveats": ["The potential feels no long-range field, and it sets where the ions near the interface end up, and so the interface's dipole. Melting eight pairs again in r²SCAN moved their mean barriers by up to 0.7 eV, and the standard errors leave that out.", "A stack has a gap if r²SCAN gives it over 0.3 eV at its one k-point. The others are averaged in, and the mean is unsound if they are the majority.", "By our own rule, a cell is partly crystallised if its cations' strongest Bragg peak is over half a perfect crystal's. Glassy ones have 0.15 to 0.4 of it, and some lie between.", "The hybrid's gaps of these glasses can miss those of real films by about 2 eV either way. Silica's is 9.9 eV against a measured 8.9 (Afanas'ev and Stesmans, 2000)."], "against_photoemission": "This very pair wasn't compared. In the check's Al₂O₃ on Ge, the insulator's conduction edge over the channel's valence edge is 0.58 eV above one group's measured value, and the barrier for holes is 0.48 eV above what follows from that group's gap of the insulator. This design may miss by another amount.", "this_stack": {"electron_barrier_ev": 2.715, "hole_barrier_ev": 3.184, "r2scan_gap_at_one_k_point_ev": 0.526}, "mean_of_all_stacks": {"electron_barrier_ev": 3.037, "hole_barrier_ev": 2.862, "percent_with_a_gap": 80.0}, "partly_crystallised": false, "strongest_bragg_peak_of_the_cations": 0.179, "mean_atom_of_the_channel_faces": {"bonds_to_insulator_anions": 1.938, "bonds_to_insulator_cations": 0.0, "bonds_along_the_face": 0.0, "share_with_under_four_bonds": 0.062}, "largest_force_left_ev_angstrom": 0.295, "quench_ps": 14.1, "structure_from_learned_potential": {"lattice_angstrom": [[11.361, 0.0, 0.0], [0.0, 11.361, 0.0], [0.0, 0.0, 33.396]], "sites_fractional": [["Ge", 0.0235, 0.0364, 0.4245], ["Ge", 0.2395, 0.2404, 0.4296], ["Ge", 0.0314, 0.5253, 0.4211], ["Ge", 0.2359, 0.7465, 0.4169], ["Ge", 0.5359, 0.9981, 0.4248], ["Ge", 0.7361, 0.2251, 0.4254], ["Ge", 0.526, 0.5509, 0.4333], ["Ge", 0.7767, 0.7185, 0.4327], ["Ge", 0.1375, 0.375, 0.3832], ["Ge", 0.3832, 0.1219, 0.3886], ["Ge", 0.1196, 0.8868, 0.3796], ["Ge", 0.3885, 0.6346, 0.3824], ["Ge", 0.6158, 0.3786, 0.3907], ["Ge", 0.882, 0.1358, 0.3809], ["Ge", 0.6518, 0.8621, 0.3855], ["Ge", 0.8855, 0.6222, 0.3797], ["Ge", 0.0063, 0.2588, 0.3399], ["Ge", 0.2568, 0.0058, 0.3413], ["Ge", 0.0009, 0.7552, 0.3386], ["Ge", 0.2593, 0.504, 0.3413], ["Ge", 0.4989, 0.2526, 0.3436], ["Ge", 0.7578, 0.0011, 0.3413], ["Ge", 0.5116, 0.7573, 0.3405], ["Ge", 0.7463, 0.4951, 0.343], ["Ge", 0.125, 0.125, 0.2977], ["Ge", 0.375, 0.375, 0.2977], ["Ge", 0.125, 0.625, 0.2977], ["Ge", 0.375, 0.875, 0.2977], ["Ge", 0.625, 0.125, 0.2977], ["Ge", 0.875, 0.375, 0.2977], ["Ge", 0.625, 0.625, 0.2977], ["Ge", 0.875, 0.875, 0.2977], ["Ge", 0.0, 0.0, 0.2551], ["Ge", 0.25, 0.25, 0.2551], ["Ge", 0.0, 0.5, 0.2551], ["Ge", 0.25, 0.75, 0.2551], ["Ge", 0.5, 0.0, 0.2551], ["Ge", 0.75, 0.25, 0.2551], ["Ge", 0.5, 0.5, 0.2551], ["Ge", 0.75, 0.75, 0.2551], ["Ge", 0.125, 0.375, 0.2126], ["Ge", 0.375, 0.125, 0.2126], ["Ge", 0.125, 0.875, 0.2126], ["Ge", 0.375, 0.625, 0.2126], ["Ge", 0.625, 0.375, 0.2126], ["Ge", 0.875, 0.125, 0.2126], ["Ge", 0.625, 0.875, 0.2126], ["Ge", 0.875, 0.625, 0.2126], ["Ge", 0.0, 0.25, 0.1701], ["Ge", 0.25, 0.0, 0.1701], ["Ge", 0.0, 0.75, 0.1701], ["Ge", 0.25, 0.5, 0.1701], ["Ge", 0.5, 0.25, 0.1701], ["Ge", 0.75, 0.0, 0.1701], ["Ge", 0.5, 0.75, 0.1701], ["Ge", 0.75, 0.5, 0.1701], ["Ge", 0.125, 0.125, 0.1276], ["Ge", 0.375, 0.375, 0.1276], ["Ge", 0.125, 0.625, 0.1276], ["Ge", 0.375, 0.875, 0.1276], ["Ge", 0.625, 0.125, 0.1276], ["Ge", 0.875, 0.375, 0.1276], ["Ge", 0.625, 0.625, 0.1276], ["Ge", 0.875, 0.875, 0.1276], ["Ge", 0.9941, 0.0054, 0.0832], ["Ge", 0.2456, 0.2589, 0.0833], ["Ge", 0.9987, 0.5034, 0.0821], ["Ge", 0.2469, 0.7556, 0.0878], ["Ge", 0.503, 0.0027, 0.0861], ["Ge", 0.7519, 0.2511, 0.084], ["Ge", 0.5027, 0.5015, 0.0831], ["Ge", 0.7539, 0.7478, 0.0814], ["Ge", 0.1231, 0.3822, 0.037], ["Ge", 0.3855, 0.1391, 0.0459], ["Ge", 0.124, 0.8766, 0.0452], ["Ge", 0.3818, 0.6463, 0.0465], ["Ge", 0.6394, 0.3839, 0.0403], ["Ge", 0.8848, 0.1421, 0.0382], ["Ge", 0.6327, 0.8869, 0.0427], ["Ge", 0.881, 0.6266, 0.0343], ["Ge", 0.9904, 0.2721, 0.9858], ["Ge", 0.2679, 0.9966, 0.0103], ["Ge", 0.0357, 0.7425, 0.9952], ["Ge", 0.2473, 0.5407, 0.0046], ["Ge", 0.5309, 0.2384, 1.0], ["Ge", 0.7379, 0.0275, 0.9978], ["Ge", 0.4797, 0.7948, 0.0021], ["Ge", 0.7669, 0.4864, 0.9885], ["O", 0.893, 0.1419, 0.6305], ["O", 0.0496, 0.6465, 0.5323], ["O", 0.3761, 0.9063, 0.9869], ["O", 0.4577, 0.5885, 0.4798], ["O", 0.0196, 0.3673, 0.896], ["Ca", 0.5417, 0.556, 0.7892], ["Ca", 0.8042, 0.0555, 0.5023], ["O", 0.1475, 0.6394, 0.9813], ["Al", 0.7977, 0.0546, 0.6571], ["O", 0.9544, 0.238, 0.7541], ["O", 0.9819, 0.7654, 0.5992], ["O", 0.8024, 0.114, 0.7064], ["O", 0.6336, 0.7093, 0.8742], ["Ca", 0.2586, 0.7825, 0.8362], ["Al", 0.8679, 0.2643, 0.7127], ["Ca", 0.5428, 0.2839, 0.883], ["O", 0.728, 0.7623, 0.5965], ["Al", 0.3705, 0.2709, 0.5101], ["O", 0.7878, 0.2501, 0.4735], ["Ca", 0.2493, 0.0214, 0.5648], ["O", 0.4093, 0.6549, 0.8506], ["O", 0.6657, 0.6136, 0.4447], ["Al", 0.3776, 0.4008, 0.939], ["O", 0.7886, 0.0361, 0.7904], ["Al", 0.1697, 0.3335, 0.8956], ["O", 0.2047, 0.9778, 0.8517], ["Al", 0.9245, 0.3756, 0.5548], ["O", 0.1565, 0.1698, 0.8964], ["O", 0.2477, 0.7211, 0.6112], ["Ca", 0.5909, 0.0698, 0.8119], ["O", 0.0858, 0.7303, 0.8671], ["Ca", 0.5541, 0.9526, 0.9205], ["Ca", 0.7701, 0.2963, 0.6283], ["O", 0.9732, 0.3159, 0.6795], ["O", 0.6308, 0.0897, 0.5356], ["O", 0.3371, 0.9759, 0.6286], ["O", 0.7277, 0.4863, 0.8071], ["O", 0.2267, 0.0852, 0.7066], ["Al", 0.6458, 0.4851, 0.6883], ["Al", 0.7288, 0.3413, 0.8267], ["O", 0.0737, 0.5399, 0.6537], ["Ca", 0.0412, 0.3485, 0.8105], ["O", 0.2638, 0.4161, 0.6935], ["O", 0.4915, 0.3035, 0.9542], ["O", 0.0741, 0.3676, 0.5435], ["O", 0.3671, 0.8325, 0.6924], ["Al", 0.3175, 0.0813, 0.6671], ["O", 0.4245, 0.4447, 0.8915], ["Al", 0.8716, 0.8079, 0.6931], ["Ca", 0.5212, 0.613, 0.9189], ["Al", 0.982, 0.753, 0.9057], ["O", 0.0125, 0.822, 0.9519], ["O", 0.6159, 0.1183, 0.9795], ["Al", 0.3821, 0.3692, 0.6628], ["Al", 0.1157, 0.7394, 0.5738], ["O", 0.2034, 0.6542, 0.7011], ["O", 0.1603, 0.3218, 0.6219], ["O", 0.9428, 0.0551, 0.8891], ["O", 0.6896, 0.5381, 0.9482], ["Ca", 0.1392, 0.2611, 0.7129], ["O", 0.4723, 0.7416, 0.6201], ["O", 0.8648, 0.8265, 0.8836], ["O", 0.881, 0.6541, 0.6848], ["O", 0.8664, 0.713, 0.4778], ["O", 0.4802, 0.3766, 0.5234], ["O", 0.2012, 0.8373, 0.7659], ["Al", 0.2667, 0.1483, 0.9317], ["O", 0.0054, 0.9955, 0.7681], ["Ca", 0.7748, 0.561, 0.881], ["O", 0.3217, 0.5883, 0.5453], ["O", 0.6006, 0.259, 0.8185], ["O", 0.2744, 0.3313, 0.4719], ["Al", 0.3125, 0.509, 0.8523], ["Al", 0.7407, 0.0077, 0.7418], ["O", 0.8427, 0.9054, 0.6507], ["Al", 0.5055, 0.0386, 0.5097], ["O", 0.7647, 0.8613, 0.7259], ["O", 0.8648, 0.9787, 0.5669], ["Ca", 0.8723, 0.6014, 0.6207], ["O", 0.659, 0.1056, 0.6408], ["O", 0.7436, 0.3522, 0.6964], ["O", 0.5985, 0.7814, 0.7981], ["O", 0.3484, 0.5092, 0.6315], ["O", 0.9883, 0.4906, 0.4703], ["O", 0.2235, 0.2857, 0.7706], ["O", 0.9181, 0.412, 0.6068], ["O", 0.6471, 0.5859, 0.7274], ["Ca", 0.1958, 0.0636, 0.777], ["O", 0.9436, 0.6067, 0.9176], ["Al", 0.8214, 0.9655, 0.9005], ["Al", 0.8564, 0.8552, 0.5989], ["Al", 0.9297, 0.116, 0.5813], ["O", 0.1311, 0.1353, 0.4455], ["O", 0.1974, 0.5051, 0.8946], ["Al", 0.5222, 0.7661, 0.844], ["O", 0.3948, 0.6698, 0.7536], ["O", 0.3947, 0.2115, 0.6591], ["O", 0.5901, 0.0374, 0.7404], ["O", 0.2606, 0.3043, 0.9392], ["O", 0.6912, 0.0007, 0.873], ["O", 0.1978, 0.5917, 0.8158], ["Al", 0.1545, 0.2665, 0.5731], ["Ca", 0.2559, 0.5067, 0.7584], ["O", 0.529, 0.5899, 0.5702], ["O", 0.6584, 0.0905, 0.4398], ["O", 0.9648, 0.7458, 0.7925], ["O", 0.3918, 0.0924, 0.906], ["Al", 0.9238, 0.1261, 0.7928], ["O", 0.3629, 0.5214, 0.9695], ["Ca", 0.569, 0.9935, 0.5938], ["O", 0.0295, 0.5364, 0.7437], ["O", 0.1801, 0.8467, 0.5435], ["Al", 0.0367, 0.6328, 0.7027], ["O", 0.2058, 0.0738, 0.9712], ["O", 0.9569, 0.9733, 0.4665], ["Ca", 0.3746, 0.7942, 0.5105], ["O", 0.3732, 0.1409, 0.8209], ["O", 0.7663, 0.9689, 0.9505], ["Ca", 0.6657, 0.2893, 0.5226], ["O", 0.7201, 0.3649, 0.88], ["O", 0.9716, 0.5289, 0.8406], ["Ca", 0.5793, 0.1974, 0.699], ["Al", 0.9205, 0.5881, 0.5059], ["Al", 0.4591, 0.5264, 0.5282], ["O", 0.4407, 0.1571, 0.4866], ["O", 0.289, 0.2268, 0.5517], ["Al", 0.0521, 0.6478, 0.8226], ["Al", 0.2272, 0.5428, 0.6647], ["Al", 0.0819, 0.0707, 0.866], ["O", 0.0168, 0.7976, 0.7122], ["O", 0.5136, 0.9279, 0.4716], ["Ca", 0.0658, 0.8168, 0.4888], ["O", 0.5217, 0.3941, 0.6818], ["O", 0.4438, 0.9054, 0.8535], ["O", 0.8391, 0.4908, 0.5352], ["Al", 0.2895, 0.7576, 0.7305], ["O", 0.8481, 0.2365, 0.5567], ["O", 0.0792, 0.1292, 0.5725], ["Al", 0.3245, 0.2905, 0.8101], ["O", 0.6737, 0.5525, 0.6395], ["O", 0.1386, 0.6342, 0.439], ["O", 0.857, 0.2529, 0.8239], ["Al", 0.3476, 0.8221, 0.6412], ["O", 0.4306, 0.9563, 0.5462], ["Al", 0.3491, 0.0327, 0.8588], ["Al", 0.0427, 0.8498, 0.7614], ["Al", 0.6119, 0.6634, 0.6083], ["Ca", 0.5611, 0.7826, 0.733], ["Ca", 0.7816, 0.8439, 0.8234], ["Al", 0.0419, 0.5217, 0.8901], ["Ca", 0.8711, 0.2476, 0.8952], ["Al", 0.3744, 0.6218, 0.5954], ["O", 0.533, 0.7754, 0.9543], ["Ca", 0.1729, 0.4957, 0.5053], ["O", 0.8597, 0.3634, 0.9739], ["O", 0.2324, 0.3438, 0.848], ["O", 0.3903, 0.4346, 0.807], ["O", 0.0565, 0.1462, 0.8216], ["Al", 0.0358, 0.3908, 0.6405], ["O", 0.2557, 0.8245, 0.461], ["Ca", 0.8353, 0.5756, 0.7601]]}, "structure_after_r2scan": {"lattice_angstrom": [[11.361, 0.0, 0.0], [0.0, 11.361, 0.0], [0.0, 0.0, 33.396]], "sites_fractional": [["Ge", 0.0152, 0.0157, 0.4232], ["Ge", 0.2252, 0.2233, 0.4276], ["Ge", 0.0207, 0.5137, 0.4187], ["Ge", 0.2257, 0.7368, 0.4183], ["Ge", 0.5252, 0.9945, 0.4204], ["Ge", 0.7332, 0.2187, 0.4248], ["Ge", 0.5141, 0.5348, 0.4318], ["Ge", 0.7622, 0.705, 0.4318], ["Ge", 0.1326, 0.3671, 0.3824], ["Ge", 0.3751, 0.1174, 0.3865], ["Ge", 0.1183, 0.8769, 0.3788], ["Ge", 0.3812, 0.6296, 0.3834], ["Ge", 0.6141, 0.3719, 0.3898], ["Ge", 0.8776, 0.1257, 0.3811], ["Ge", 0.6482, 0.8605, 0.3846], ["Ge", 0.8776, 0.616, 0.3787], ["Ge", 0.0007, 0.2522, 0.3394], ["Ge", 0.2516, 0.0008, 0.34], ["Ge", 0.9961, 0.7498, 0.3381], ["Ge", 0.2551, 0.4999, 0.3409], ["Ge", 0.4955, 0.2487, 0.3426], ["Ge", 0.754, 0.9973, 0.34], ["Ge", 0.5068, 0.7526, 0.3407], ["Ge", 0.7411, 0.491, 0.3416], ["Ge", 0.125, 0.125, 0.2977], ["Ge", 0.375, 0.375, 0.2977], ["Ge", 0.125, 0.625, 0.2977], ["Ge", 0.375, 0.875, 0.2977], ["Ge", 0.625, 0.125, 0.2977], ["Ge", 0.875, 0.375, 0.2977], ["Ge", 0.625, 0.625, 0.2977], ["Ge", 0.875, 0.875, 0.2977], ["Ge", 0.0, 0.0, 0.2551], ["Ge", 0.25, 0.25, 0.2551], ["Ge", 0.0, 0.5, 0.2551], ["Ge", 0.25, 0.75, 0.2551], ["Ge", 0.5, 0.0, 0.2551], ["Ge", 0.75, 0.25, 0.2551], ["Ge", 0.5, 0.5, 0.2551], ["Ge", 0.75, 0.75, 0.2551], ["Ge", 0.125, 0.375, 0.2126], ["Ge", 0.375, 0.125, 0.2126], ["Ge", 0.125, 0.875, 0.2126], ["Ge", 0.375, 0.625, 0.2126], ["Ge", 0.625, 0.375, 0.2126], ["Ge", 0.875, 0.125, 0.2126], ["Ge", 0.625, 0.875, 0.2126], ["Ge", 0.875, 0.625, 0.2126], ["Ge", 0.0, 0.25, 0.1701], ["Ge", 0.25, 0.0, 0.1701], ["Ge", 0.0, 0.75, 0.1701], ["Ge", 0.25, 0.5, 0.1701], ["Ge", 0.5, 0.25, 0.1701], ["Ge", 0.75, 0.0, 0.1701], ["Ge", 0.5, 0.75, 0.1701], ["Ge", 0.75, 0.5, 0.1701], ["Ge", 0.125, 0.125, 0.1276], ["Ge", 0.375, 0.375, 0.1276], ["Ge", 0.125, 0.625, 0.1276], ["Ge", 0.375, 0.875, 0.1276], ["Ge", 0.625, 0.125, 0.1276], ["Ge", 0.875, 0.375, 0.1276], ["Ge", 0.625, 0.625, 0.1276], ["Ge", 0.875, 0.875, 0.1276], ["Ge", 0.9966, 0.0005, 0.0842], ["Ge", 0.2494, 0.2524, 0.0842], ["Ge", 0.9943, 0.5043, 0.0831], ["Ge", 0.2455, 0.753, 0.0885], ["Ge", 0.4995, 0.0052, 0.0857], ["Ge", 0.749, 0.2512, 0.0835], ["Ge", 0.5022, 0.4982, 0.085], ["Ge", 0.7528, 0.7498, 0.0823], ["Ge", 0.1305, 0.3842, 0.0408], ["Ge", 0.3794, 0.1326, 0.0423], ["Ge", 0.1204, 0.8691, 0.0452], ["Ge", 0.3759, 0.6346, 0.0487], ["Ge", 0.6278, 0.3788, 0.0402], ["Ge", 0.8682, 0.1176, 0.0387], ["Ge", 0.6239, 0.8819, 0.0429], ["Ge", 0.8739, 0.6259, 0.0356], ["Ge", 0.9726, 0.279, 0.0053], ["Ge", 0.2665, 0.9793, 0.0099], ["Ge", 0.0251, 0.736, 0.9968], ["Ge", 0.2408, 0.5385, 0.0044], ["Ge", 0.5149, 0.2443, 0.9969], ["Ge", 0.7155, 0.0206, 0.9945], ["Ge", 0.4752, 0.7756, 0.0051], ["Ge", 0.7599, 0.484, 0.9927], ["O", 0.853, 0.0975, 0.6296], ["O", 0.0265, 0.6071, 0.5307], ["O", 0.3774, 0.8883, 0.9883], ["O", 0.4426, 0.5483, 0.4791], ["O", 0.9873, 0.2986, 0.9076], ["Ca", 0.5054, 0.4901, 0.7853], ["Ca", 0.7978, 0.0345, 0.5], ["O", 0.1379, 0.6348, 0.9831], ["Al", 0.7603, 0.0027, 0.6545], ["O", 0.9072, 0.1774, 0.7518], ["O", 0.9465, 0.7137, 0.5974], ["O", 0.7582, 0.0581, 0.7037], ["O", 0.5752, 0.6781, 0.8793], ["Ca", 0.2239, 0.7266, 0.8308], ["Al", 0.8236, 0.2079, 0.7095], ["Ca", 0.5107, 0.2494, 0.8884], ["O", 0.687, 0.7212, 0.5961], ["Al", 0.3363, 0.2306, 0.5123], ["O", 0.7785, 0.2332, 0.4742], ["Ca", 0.2248, 0.9771, 0.5636], ["O", 0.3758, 0.5959, 0.8382], ["O", 0.6451, 0.6105, 0.4446], ["Al", 0.3093, 0.3825, 0.9307], ["O", 0.7444, 0.988, 0.7876], ["Al", 0.1348, 0.2655, 0.8951], ["O", 0.1711, 0.9213, 0.8452], ["Al", 0.8814, 0.329, 0.5507], ["O", 0.1285, 0.1058, 0.8931], ["O", 0.2089, 0.6665, 0.61], ["Ca", 0.5551, 0.0337, 0.81], ["O", 0.0585, 0.6822, 0.8694], ["Ca", 0.5205, 0.8632, 0.9079], ["Ca", 0.7177, 0.242, 0.6218], ["O", 0.931, 0.2683, 0.6793], ["O", 0.6143, 0.0261, 0.5271], ["O", 0.2789, 0.9207, 0.6275], ["O", 0.6973, 0.4377, 0.8073], ["O", 0.1745, 0.0296, 0.7051], ["Al", 0.605, 0.4255, 0.6841], ["Al", 0.6952, 0.2969, 0.8293], ["O", 0.0282, 0.485, 0.6513], ["Ca", 0.9974, 0.3, 0.8049], ["O", 0.2227, 0.3652, 0.6911], ["O", 0.4612, 0.3091, 0.9536], ["O", 0.0325, 0.3169, 0.5412], ["O", 0.3255, 0.7793, 0.6908], ["Al", 0.2638, 0.0265, 0.6652], ["O", 0.3874, 0.4103, 0.8862], ["Al", 0.8294, 0.7561, 0.6925], ["Ca", 0.5015, 0.5572, 0.9265], ["Al", 0.9573, 0.7024, 0.9087], ["O", 0.9864, 0.7928, 0.9508], ["O", 0.6176, 0.135, 0.9776], ["Al", 0.337, 0.3153, 0.6592], ["Al", 0.0833, 0.6943, 0.5731], ["O", 0.1568, 0.6, 0.6986], ["O", 0.1112, 0.2664, 0.6202], ["O", 0.9135, 0.9898, 0.883], ["O", 0.6828, 0.5117, 0.9499], ["Ca", 0.0968, 0.2102, 0.7097], ["O", 0.4315, 0.6885, 0.6202], ["O", 0.8266, 0.7594, 0.8878], ["O", 0.8388, 0.6037, 0.6818], ["O", 0.8487, 0.6895, 0.4774], ["O", 0.4478, 0.3326, 0.5257], ["O", 0.1598, 0.7757, 0.7646], ["Al", 0.247, 0.0871, 0.926], ["O", 0.9617, 0.9282, 0.7754], ["Ca", 0.7523, 0.5227, 0.8835], ["O", 0.2907, 0.5416, 0.5428], ["O", 0.5636, 0.2182, 0.8246], ["O", 0.2543, 0.3011, 0.4731], ["Al", 0.2877, 0.4546, 0.8441], ["Al", 0.6933, 0.9568, 0.7394], ["O", 0.8121, 0.855, 0.6501], ["Al", 0.4783, 0.9856, 0.506], ["O", 0.7176, 0.8094, 0.7236], ["O", 0.8224, 0.9309, 0.5684], ["Ca", 0.8335, 0.5483, 0.6173], ["O", 0.6215, 0.0436, 0.6354], ["O", 0.6982, 0.2916, 0.6916], ["O", 0.5789, 0.7059, 0.7955], ["O", 0.3029, 0.4536, 0.6282], ["O", 0.9689, 0.4692, 0.4661], ["O", 0.1711, 0.2381, 0.769], ["O", 0.8706, 0.3575, 0.6039], ["O", 0.605, 0.5222, 0.7245], ["Ca", 0.1516, 0.0065, 0.7735], ["O", 0.9253, 0.5582, 0.9259], ["Al", 0.7939, 0.9077, 0.8999], ["Al", 0.8241, 0.8045, 0.5989], ["Al", 0.8924, 0.0678, 0.5811], ["O", 0.1212, 0.1159, 0.4438], ["O", 0.1645, 0.4355, 0.9073], ["Al", 0.4869, 0.7047, 0.8378], ["O", 0.3521, 0.6111, 0.7499], ["O", 0.3411, 0.1567, 0.6576], ["O", 0.5454, 0.9951, 0.7397], ["O", 0.2481, 0.2409, 0.9332], ["O", 0.6672, 0.9363, 0.8701], ["O", 0.1576, 0.5288, 0.8175], ["Al", 0.1105, 0.215, 0.5711], ["Ca", 0.2096, 0.4538, 0.7552], ["O", 0.4943, 0.546, 0.5692], ["O", 0.6302, 0.1011, 0.4405], ["O", 0.9284, 0.679, 0.7969], ["O", 0.3659, 0.0275, 0.8989], ["Al", 0.8824, 0.0717, 0.7922], ["O", 0.332, 0.4982, 0.965], ["Ca", 0.5807, 0.9215, 0.5832], ["O", 0.9828, 0.4797, 0.7424], ["O", 0.1525, 0.8031, 0.5446], ["Al", 0.991, 0.5765, 0.7012], ["O", 0.1897, 0.0262, 0.9685], ["O", 0.9473, 0.949, 0.4645], ["Ca", 0.3365, 0.7404, 0.5142], ["O", 0.3293, 0.0887, 0.8151], ["O", 0.7498, 0.957, 0.9488], ["Ca", 0.6033, 0.2174, 0.5082], ["O", 0.6956, 0.3237, 0.8827], ["O", 0.9432, 0.4678, 0.8515], ["Ca", 0.5328, 0.1369, 0.6919], ["Al", 0.897, 0.5573, 0.5037], ["Al", 0.4311, 0.4827, 0.5266], ["O", 0.4204, 0.1205, 0.4923], ["O", 0.2489, 0.1832, 0.5512], ["Al", 0.0159, 0.5875, 0.8296], ["Al", 0.1821, 0.4895, 0.6616], ["Al", 0.0508, 0.0132, 0.8607], ["O", 0.9685, 0.7394, 0.7155], ["O", 0.4894, 0.9045, 0.4616], ["Ca", 0.0438, 0.7847, 0.4879], ["O", 0.4812, 0.3358, 0.6743], ["O", 0.4083, 0.8473, 0.8441], ["O", 0.8173, 0.4602, 0.5332], ["Al", 0.2472, 0.7014, 0.7275], ["O", 0.8128, 0.1839, 0.5535], ["O", 0.0409, 0.0748, 0.5696], ["Al", 0.2753, 0.2359, 0.8074], ["O", 0.6357, 0.503, 0.6373], ["O", 0.1205, 0.6261, 0.4375], ["O", 0.8182, 0.2012, 0.8241], ["Al", 0.3057, 0.7706, 0.6396], ["O", 0.4108, 0.9019, 0.5435], ["Al", 0.3157, 0.9755, 0.8515], ["Al", 0.0013, 0.785, 0.7647], ["Al", 0.5734, 0.6167, 0.608], ["Ca", 0.5207, 0.7155, 0.7308], ["Ca", 0.7506, 0.8001, 0.8225], ["Al", 0.0089, 0.4532, 0.9012], ["Ca", 0.8361, 0.1832, 0.8919], ["Al", 0.3376, 0.5696, 0.5942], ["O", 0.5196, 0.727, 0.9592], ["Ca", 0.138, 0.4475, 0.5067], ["O", 0.86, 0.3603, 0.984], ["O", 0.1937, 0.299, 0.8475], ["O", 0.3499, 0.3735, 0.8006], ["O", 0.0197, 0.1005, 0.8193], ["Al", 0.9869, 0.3363, 0.6382], ["O", 0.2359, 0.8063, 0.4644], ["Ca", 0.79, 0.5314, 0.7581]]}, "definitions": "The barrier for holes is the channel's valence edge less the insulator's, and that for electrons is the insulator's conduction edge less the channel's. By our own rule, the glass's valence edge passes over one filled level for every 20 anions, which in oxides usually puts it 0.2 to 0.7 eV under the highest, and with nitrogen can put it further. Its conduction edge passes over up to as many empty levels that are spread over fewer than ten atoms.", "run_times": ["r²SCAN and HSE06 on the channel's crystal in our DFT code (8 atoms): 44 s on 16 vCPUs (Intel Xeon).", "melt, quench and vibrations of the glass with PET-MAD, 6 runs (115 atoms): 2,714 to 8,484 s each on 4 vCPUs (AMD EPYC).", "r²SCAN relaxation of the glass in our DFT code, 6 runs (115 atoms): 103 to 380 s each on 16 vCPUs (AMD EPYC, Intel Xeon).", "levels of the glass in our DFT code, once with HSE06 and twice with dielectric-dependent PBE0, 6 runs (115 atoms): 197 to 491 s each on 16 vCPUs (AMD EPYC, Intel Xeon).", "melt and quench of the insulator on the channel with PET-MAD, 10 runs (249 atoms): 750 to 1,465 s each on 16 vCPUs (AMD EPYC, Intel Xeon).", "r²SCAN relaxation of the stack in our DFT code, 10 runs (249 atoms): 299 to 628 s each on 16 vCPUs (AMD EPYC, Intel Xeon)."]}